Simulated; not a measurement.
{"formula": "Gd3Os", "space_group": "Pnma", "property": "relaxed structure and formation energy", "method": {"name": "r²SCAN", "program": "dft", "known_error": "On alloys and other crystals with few anions or none in our tests, it missed measured formation enthalpies by 0.05 eV per atom and volumes by 1.5% on average. Its competing phases and elements may have used any of our builds. Put on one zero, their energies agreed within 0.13 meV per atom in nine of ten, but about one magnetic run in fifty ended in another state."}, "notes": ["A learned potential took the relaxation's first steps, and DFT finished it. No distortion of lower symmetry was looked for, except any that an order of spins or orbitals brings, so the crystal may be unstable against one.", "The values with spin–orbit coupling rest on a further run, with no atom moved and the spins started along c. All the others leave it out.", "The hull is built from a list of measured and predicted phases of these elements, in the same method. Most of those were relaxed by a learned potential and then loosely by DFT, which in a few left the potential's cell as it was.", "In our tests the cohesive energies of 22 transition metals missed by 0.4 eV per atom on average, and a compound carries its elements' errors in proportion.", "The states at the Fermi level are averaged over about 0.1 eV.", "A label such as Gd1 counts that element's sites, in the structure's order.", "The formation energy is relative to ferromagnetic hcp Gd and hcp Os.", "Our list of phases has no other structure of this formula, so none was compared.", "r²SCAN can choose the wrong magnetic order in a metal."], "caution": "Some of these results are doubtful; see the notes after them.", "values": {"formation_energy_eV_per_atom": -0.174, "energy_above_hull_meV_per_atom": 0, "cohesive_energy_eV_per_atom": 5.22, "band_gap_eV": 0.0, "states_at_fermi_level_per_eV_per_atom": 0.68, "unenhanced_sommerfeld_coefficient_mJ_per_K2_per_mol_of_atoms": 1.59, "density_g_per_cm3": 10.06, "volume_Å3_per_atom": 27.32, "magnetic_order": "antiferromagnetic", "kind_of_order_is_decided_in_this_method": false, "net_moment_μB_per_formula_unit": 0.0, "formation_energy_with_spin_orbit_eV_per_atom": -0.165, "band_gap_with_spin_orbit_eV": 0.0, "states_at_fermi_level_with_spin_orbit_per_eV_per_atom": 0.69, "dimensions_of_bonding": 3, "is_polar": false, "nearest_neighbours_Å": {"Gd–Os": 2.76}, "neighbours": {"Gd1": "2 Os at 2.76 and 2.86 Å (137° apart) and 8 Gd (4 at 3.55, 2 at 3.57 and 2 at 3.76 Å)", "Gd2": "3 Os (1 at 2.86, 1 at 2.99 and 1 at 3.21 Å) and 10 Gd at 3.43 to 3.84 Å", "Os": "8 Gd at 2.76 to 3.21 Å"}, "lowest_mixture_of_other_formulas": [{"formula": "Gd5Os2", "space_group": "C2/c", "share_of_atoms": 0.875, "formation_energy_eV_per_atom": -0.19, "structure_is_by_analogy": true}, {"formula": "Gd", "share_of_atoms": 0.125}], "energy_above_that_mixture_meV_per_atom": -7}, "structure": {"cell": {"a": 7.406, "b": 9.199, "c": 6.417}, "sites": [["Gd", "4c", 0.0447, 0.25, 0.1308], ["Gd", "8d", 0.1744, 0.0638, 0.6693], ["Os", "4c", 0.3871, 0.25, 0.9619]], "relaxed_in": "r²SCAN", "before_relaxation": {"source": "a calculated one from the Open Quantum Materials Database", "space_group": "Pnma", "cell": {"a": 7.41, "b": 9.223, "c": 6.374}, "sites": [["Gd", "4c", 0.0407, 0.25, 0.1339], ["Gd", "8d", 0.1756, 0.064, 0.6687], ["Os", "4c", 0.385, 0.25, 0.9562]]}}, "notes_on_the_results": {"notes": ["The relaxed crystal is itself among the listed phases, one built by analogy with a form of Tb₃Os.", "The magnetic order is undecided, since the lowest states are too close to rank with confidence.", "A non-collinear magnetic order, of which none was calculated, is likely to be lower.", "In its magnetic order, a distortion strains the crystal by up to 0.4% and shifts atoms by up to 0.02 Å, which is averaged out in the structure that is given."]}, "run_times": {"relaxation_and_ground_state": ["r²SCAN single point (16 atoms, 24 k-points, spin-polarised): 89 s on 4 vCPUs (AMD EPYC 9R45).", "r²SCAN relaxation, 2 runs (16 atoms, 96 k-points, spin-polarised): 2.2 min (5 steps) and 3.2 min (6 steps) on 4 vCPUs (Intel Xeon).", "r²SCAN relaxation, 3 runs (16 atoms, 96 k-points, spin-polarised, 6 steps): 8 to 11 s each on one H100 GPU, summing to 27 s.", "r²SCAN relaxation (16 atoms, 96 k-points, spin-polarised, 6 steps): 82 s on 16 vCPUs (AMD EPYC).", "r²SCAN single point, 59 runs (16 atoms, spin-polarised): from 32 s (96 k-points, light settings) to 10 min (200 k-points) on 4 vCPUs, summing to 2.7 h.", "r²SCAN single point, 29 runs (spin-polarised): from 23 s (16 atoms, 96 k-points, light settings) to 2.4 min (16 atoms, 200 k-points) on 16 vCPUs, summing to 22 min.", "r²SCAN single point, 5 runs (16 atoms, 96 k-points, spin-polarised, light settings): 5 s each on one H100 GPU, summing to 25 s.", "r²SCAN single point with band energies (16 atoms, 200 k-points, bands at 180 k-points, spin-polarised): 11 s on one H100 GPU.", "r²SCAN single point with density of states (16 atoms, 54 k-points, 432-point k-mesh for the density of states, spin-polarised): 3.1 min on 4 vCPUs (AMD EPYC 9R45).", "r²SCAN+SOC single point with density of states (16 atoms, 54 k-points, 432-point k-mesh for the density of states): 16 s on one H100 GPU.", "Together these used 18 vCPU-hours and 79 s of an H100."]}}